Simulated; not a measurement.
{"formula": "LaGdO2Br2", "space_group": "P4mm", "property": "Bader charges", "method": {"name": "r²SCAN+rVV10, with Bader's analysis of the density", "program": "our DFT code", "known_error": "In our tests on over 100 crystals, our DFT code's and VASP's mean charges of an element differed by 0.01 e in the median, and by about 0.3 e at most, in perchlorates, where our DFT code's match a calculation with all the electrons."}, "notes": ["A Bader charge is not an oxidation state: in a salt it's usually smaller, and in an alloy it also counts how the atoms share the space.", "Our own script averages the atoms' charges, and gives any maximum of the density on a bond between two like atoms of a non-metal or metalloid to those atoms.", "The remaining notes are on the crystal's structure and ground state.", "The gap in r²SCAN+rVV10 is typically 20 to 30% too narrow, by our tests.", "r²SCAN+rVV10 can choose the wrong magnetic order, or give one to a crystal that really has none."], "caution": "The crystal's structure or ground state is in some doubt; see the notes after the results.", "structure": {"cell": {"a": 4.017, "c": 7.664}, "sites": [["La", "1a", 0, 0, 0], ["Gd", "1b", 0.5, 0.5, 0.3076], ["O", "2c", 0.5, 0, 0.1641], ["Br", "1a", 0, 0, 0.5103], ["Br", "1b", 0.5, 0.5, 0.8005]], "relaxed_in": "r²SCAN+rVV10", "starting_structure": "a calculated one from the Materials Project"}, "values": {"mean_charges_e": {"La": 2.08, "Gd": 2.12, "O": -1.35, "Br": -0.75}, "mean_basin_volumes_Å3": {"La": 18.9, "Gd": 15.9, "O": 12.6, "Br": 31.8}}, "ground_state": {"method": "r²SCAN+rVV10", "program": "our DFT code", "energy_above_hull_meV_per_atom": 18, "magnetic_order": "antiferromagnetic"}, "notes_on_the_results": {"notes": ["The remaining notes are on the crystal's structure and ground state.", "The crystal's strongest bonds, judged by their lengths, formed layers before its relaxation, and now form a three-dimensional network."]}, "run_times": {"this_property": ["Our DFT code, r²SCAN+rVV10 single point with Bader charges (12 atoms, 150 k-points, spin-polarised): 97 s on 4 vCPUs (Intel Xeon)."]}}